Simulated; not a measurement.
{"material": "Sr₀.₅Ca₀.₅SnO₃/LaGa₀.₅Sc₀.₅O₃ on SrZr₀.₅Ti₀.₅O₃(001)", "family": "junctions of perovskite oxides", "design": {"substrate": "SrZr0.5Ti0.5O3", "face": "001", "first": "Sr0.5Ca0.5SnO3", "second": "LaGa0.5Sc0.5O3"}, "junction": "Sr₀.₅Ca₀.₅SnO₃/LaGa₀.₅Sc₀.₅O₃ on SrZr₀.₅Ti₀.₅O₃(001)", "structure": "perovskite", "substrate": "SrZr₀.₅Ti₀.₅O₃", "face": "(001)", "method": {"program": "dft", "version": "0.2.0 for most permittivities and relaxations of superlattices", "settings": "PAW at 520 eV. Each layer is relaxed in r²SCAN as a strained bulk crystal. Its band edges are those of a dielectric-dependent hybrid, which is PBE0 with its share of exact exchange set once to the inverse of the layer's electronic permittivity in r²SCAN. r²SCAN adds the shifts from a finer k-mesh and from spin–orbit coupling. The potentials at the atoms of an r²SCAN superlattice line up the two layers, whose middles are held while the interfaces relax, and the barriers are the mean of its two interfaces'."}, "check_against_measurements": {"summary": "The barrier for holes was compared with five measured junctions (Schafranek et al., 2011; Treske et al., 2015; Baniecki et al., 2017; Kim et al., 2019; Hoffmann et al., 2026), which are too few for a verdict. Two of the five are photoemission values that their authors think 0.3 and 0.4 eV too small, and two more junctions were left out since laboratories disagree. Its mean error was 0.58 eV in a value, more than the measured values' mean size of 0.34 eV, and 0.43 eV in a change between two junctions, which beats predicting no change (0.73 eV) only through one of the five. Two barriers calculated as 1.1 eV were measured as 0.16 and 0.30 eV, and one calculated as −0.54 eV as 0.15 eV. HSE06, which hadn't been chosen beforehand, did better on the same five, with 0.37 eV in a value and 0.16 eV in a change. The barrier for electrons did worse than predicting no change, with a mean error of 1.2 eV on six junctions, whose values were derived from valence offsets and gaps, or from tunnelling fits that their authors call underestimates (Kim et al., 2017 and 2019; Cho et al., 2021). Alloys and the gaps are unchecked.", "properties": {"barrier for holes": {"bar": "missed, with too few cases, an error in a change of 0.43 eV, against a bar of 0.35 and 0.73 for predicting no change, and an error in a value of 0.58 eV, against a bar of 0.17", "least_change_taken_as_resolved": "0.75 eV"}}, "failed": {"barrier for electrons": "an error in a change of 0.83 eV, against a bar of 0.13 and 0.27 for predicting no change"}}, "warnings": "An alloy is one small ordered cell, the interfaces are undoped, and the atoms don't vibrate. Whether a layer could be grown, or would relax its strain, separate or take another structure, is untested. Each bulk layer keeps a centre of inversion, so a ferroelectric is calculated unpolarised. The superlattice's free planes can polarise. In five junctions with a titanate, barring their moves in the plane changed the r²SCAN line-up by up to 0.05 eV. Relaxed in the DFT code's r²SCAN, eleven alloys' lattice constants lay from 0.1% below to 0.8% above the interpolated ones, so an alloy's strains can be out by that much. Two B cations in equal amounts are in rock-salt order, whose gap may be far from a random alloy's. The layers share an AO plane at one interface and a BO₂ plane at the other, and the barriers are the mean of the two. Those planes leave no charge even where the cations' valences differ, so any electron gas is left out.", "definitions": "The barrier for electrons is the second layer's conduction edge less the first's, and that for holes is the first's valence edge less the second's. Of the four methods, the last is the result, and the only one that the check against measurements speaks of. The substrate only sets the lattice in the plane. Strain is positive under tension, against a lattice that in an alloy is interpolated linearly between calculated ones.", "barriers_from_the_first_layer_into_the_second_eV": {"r²SCAN": {"electrons": 2.276, "holes": -0.411}, "HSE06": {"electrons": 2.732, "holes": -0.505}, "dielectric-dependent hybrid": {"electrons": 2.623, "holes": -0.731}, "that hybrid with spin–orbit coupling": {"electrons": 2.624, "holes": -0.735}}, "calculated_alignment": "staggered (type II)", "layers": [{"material": "Sr₀.₅Ca₀.₅SnO₃", "is_an_ordered_model_of_an_alloy": true, "strains_along_the_cell_vectors_in_the_plane_percent": [0.18, 0.18], "principal_strains_in_the_plane_percent": [0.18, 0.18], "strain_along_the_growth_percent": 0.01, "mean_bonds_A": {"Sn–O": 2.065}, "mean_B_O_B_angles_degrees": {"in the plane": 152.3, "across the plane": 151.5}, "electronic_permittivity_r2scan": 3.97, "share_of_exact_exchange": 0.252, "orbitals_of_the_edges_r2scan": {"valence": {"O 2p": 0.99, "Sr 4p": 0.006}, "conduction": {"O 2s": 0.239, "O 2p": 0.224, "Sn 5s": 0.412, "Sr 5s": 0.06, "Ca 4s": 0.057}}, "gap_eV": {"r²SCAN": 2.917, "HSE06": 3.846, "dielectric-dependent hybrid": 4.592, "that hybrid with spin–orbit coupling": 4.596}, "structure_before_relaxing_A": {"symbols": ["O", "O", "O", "O", "O", "O", "O", "O", "O", "O", "O", "O", "Sn", "Sn", "Sn", "Sn", "Sr", "Ca", "Sr", "Ca"], "cell": [[5.668, 0.0, 0.0], [0.0, 5.668, 0.0], [0.0, 0.0, 7.992527]], "positions": [[1.2753, 1.5587, -0.199829], [4.1093, 1.2753, 0.199829], [1.5587, 4.3927, -0.199829], [4.3927, 4.1093, 0.199829], [0.283378, 0.0, 1.998132], [2.550622, 2.834, 1.998132], [1.2753, 1.5587, 4.196092], [4.1093, 1.2753, 3.796435], [1.5587, 4.3927, 4.196092], [4.3927, 4.1093, 3.796435], [-0.283378, 0.0, 5.994396], [3.117378, 2.834, 5.994396], [0.0, 0.0, 0.0], [2.834, 2.834, 0.0], [0.0, 0.0, 3.996264], [2.834, 2.834, 3.996264], [2.834, 0.0, 1.998132], [0.0, 2.834, 1.998132], [2.834, 0.0, 5.994396], [0.0, 2.834, 5.994396]]}, "structure_after_relaxing_A": {"symbols": ["O", "O", "O", "O", "O", "O", "O", "O", "O", "O", "O", "O", "Sn", "Sn", "Sn", "Sn", "Sr", "Ca", "Sr", "Ca"], "cell": [[5.668, 0.0, 0.0], [0.0, 5.668, 0.0], [0.0, 0.0, 8.001865]], "positions": [[1.155825, 1.674286, 7.596488], [4.014483, 1.186805, 0.295633], [1.653517, 4.481195, 7.706231], [4.512175, 3.993714, 0.405377], [0.420108, 0.241048, 2.000466], [2.304667, 2.879713, 2.000466], [1.155825, 1.674286, 4.406309], [4.014483, 1.186805, 3.705299], [1.653517, 4.481195, 4.296565], [4.512175, 3.993714, 3.595555], [5.247892, -0.241048, 6.001398], [3.363333, 2.788287, 6.001398], [0.0, -0.0, -0.0], [2.834, 2.834, -0.0], [0.0, -0.0, 4.000932], [2.834, 2.834, 4.000932], [2.869665, -0.202476, 2.000466], [-0.047408, 2.604978, 2.000466], [2.798335, 0.202476, 6.001398], [0.047408, 3.063022, 6.001398]]}}, {"material": "LaGa₀.₅Sc₀.₅O₃", "is_an_ordered_model_of_an_alloy": true, "strains_along_the_cell_vectors_in_the_plane_percent": [0.84, 0.84], "principal_strains_in_the_plane_percent": [0.84, 0.84], "strain_along_the_growth_percent": -0.73, "mean_bonds_A": {"Ga–O": 2.003, "Sc–O": 2.093}, "mean_B_O_B_angles_degrees": {"in the plane": 154.4, "across the plane": 151.9}, "electronic_permittivity_r2scan": 4.63, "share_of_exact_exchange": 0.216, "orbitals_of_the_edges_r2scan": {"valence": {"O 2p": 0.958, "Ga 3d": 0.006, "La 5p": 0.021, "La 5d": 0.009}, "conduction": {"O 2s": 0.021, "O 2p": 0.038, "Ga 4p": 0.016, "Sc 3d": 0.349, "La 5d": 0.249, "La 4f": 0.324}}, "gap_eV": {"r²SCAN": 4.782, "HSE06": 6.073, "dielectric-dependent hybrid": 6.484, "that hybrid with spin–orbit coupling": 6.485}, "structure_before_relaxing_A": {"symbols": ["O", "O", "O", "O", "O", "O", "O", "O", "O", "O", "O", "O", "Ga", "Sc", "Sc", "Ga", "La", "La", "La", "La"], "cell": [[5.668, 0.0, 0.0], [0.0, 5.668, 0.0], [0.0, 0.0, 7.909385]], "positions": [[1.2753, 1.5587, -0.197742], [4.1093, 1.2753, 0.197742], [1.5587, 4.3927, -0.197742], [4.3927, 4.1093, 0.197742], [0.28339, 0.0, 1.977346], [2.55061, 2.834, 1.977346], [1.2753, 1.5587, 4.152435], [4.1093, 1.2753, 3.756951], [1.5587, 4.3927, 4.152435], [4.3927, 4.1093, 3.756951], [-0.28339, 0.0, 5.932039], [3.11739, 2.834, 5.932039], [0.0, 0.0, 0.0], [2.834, 2.834, 0.0], [0.0, 0.0, 3.954693], [2.834, 2.834, 3.954693], [2.834, 0.0, 1.977346], [0.0, 2.834, 1.977346], [2.834, 0.0, 5.932039], [0.0, 2.834, 5.932039]]}, "structure_after_relaxing_A": {"symbols": ["O", "O", "O", "O", "O", "O", "O", "O", "O", "O", "O", "O", "Ga", "Sc", "Sc", "Ga", "La", "La", "La", "La"], "cell": [[5.668, 0.0, 0.0], [0.0, 5.668, 0.0], [0.023047, 0.0, 7.890823]], "positions": [[1.203554, 1.597008, 7.535943], [4.087558, 1.184551, 0.352961], [1.603489, 4.483449, 7.537862], [4.487493, 4.070992, 0.35488], [0.48564, 0.114594, 1.920749], [2.359884, 2.948594, 2.024663], [1.265082, 1.649449, 4.298372], [4.026031, 1.236992, 3.590532], [1.665017, 4.431008, 4.300292], [4.425966, 4.018551, 3.592451], [5.205407, -0.114594, 5.970074], [3.331164, 2.719406, 5.86616], [-0.0, 0.0, -0.0], [2.834, 2.834, 0.0], [0.011524, 0.0, 3.945412], [2.845524, 2.834, 3.945412], [2.883316, -0.19407, 1.980039], [-0.037792, 2.63993, 1.965373], [2.807731, 0.19407, 5.910784], [0.060839, 3.02807, 5.92545]]}}], "superlattice": {"thicknesses_A": {"LaGa₀.₅Sc₀.₅O₃": 21.7, "Sr₀.₅Ca₀.₅SnO₃": 26.0}, "atoms_held": [1, 3, 6, 8, 11, 14, 17, 20, 23, 26, 29, 31, 34, 36, 39, 42, 45, 48, 51, 53, 56, 59, 63, 66, 70, 73, 76, 79, 82, 85, 89, 92, 95, 98, 102, 105, 108, 111, 115, 118], "structure_before_relaxing_A": {"symbols": ["O", "O", "O", "O", "O", "O", "O", "O", "O", "O", "O", "O", "O", "O", "O", "O", "O", "O", "O", "O", "O", "O", "O", "O", "O", "O", "O", "O", "O", "O", "O", "O", "O", "Ga", "Ga", "Ga", "Sc", "Sc", "Sc", "Sc", "Sc", "Ga", "Ga", "Ga", "La", "La", "La", "La", "La", "La", "La", "La", "La", "La", "La", "O", "O", "O", "O", "O", "O", "O", "O", "O", "O", "O", "O", "O", "O", "O", "O", "O", "O", "O", "O", "O", "O", "O", "O", "O", "O", "O", "O", "O", "O", "O", "O", "O", "O", "O", "O", "O", "O", "O", "Sn", "Sn", "Sn", "Sn", "Sn", "Sn", "Sn", "Sn", "Sn", "Sn", "Sn", "Sn", "Sn", "Sr", "Sr", "Sr", "Ca", "Ca", "Ca", "Sr", "Sr", "Sr", "Sr", "Ca", "Ca", "Ca"], "cell": [[5.668, 0.0, 0.0], [0.0, 5.668, 0.0], [0.063379, 0.0, 47.705825]], "positions": [[1.243886, 1.597008, 47.350944], [1.203554, 1.597008, 7.535943], [1.226601, 1.597008, 15.426766], [4.110605, 1.184551, 8.243784], [4.133652, 1.184551, 16.134607], [1.643821, 4.483449, 47.352863], [1.603489, 4.483449, 7.537862], [1.626536, 4.483449, 15.428685], [4.51054, 4.070992, 8.245703], [4.533587, 4.070992, 16.136526], [0.48564, 0.114594, 1.920749], [0.508687, 0.114594, 9.811572], [0.531734, 0.114594, 17.702395], [2.359884, 2.948594, 2.024663], [2.382931, 2.948594, 9.915486], [2.405978, 2.948594, 17.806309], [1.265082, 1.649449, 4.298372], [1.288129, 1.649449, 12.189195], [1.311176, 1.649449, 20.080018], [4.026031, 1.236992, 3.590532], [4.049078, 1.236992, 11.481355], [4.072125, 1.236992, 19.372178], [1.665017, 4.431008, 4.300292], [1.688064, 4.431008, 12.191115], [1.711111, 4.431008, 20.081938], [4.425966, 4.018551, 3.592451], [4.449013, 4.018551, 11.483274], [4.47206, 4.018551, 19.374097], [5.205407, 5.553406, 5.970074], [5.228454, 5.553406, 13.860897], [3.331164, 2.719406, 5.86616], [3.354211, 2.719406, 13.756983], [3.377258, 2.719406, 21.647806], [-0.0, 0.0, -0.0], [0.023047, 0.0, 7.890823], [0.046094, 0.0, 15.781646], [2.857047, 2.834, 7.890823], [2.880094, 2.834, 15.781646], [0.011524, 0.0, 3.945412], [0.034571, 0.0, 11.836235], [0.057618, 0.0, 19.727058], [2.845524, 2.834, 3.945412], [2.868571, 2.834, 11.836235], [2.891618, 2.834, 19.727058], [2.883316, 5.47393, 1.980039], [2.906363, 5.47393, 9.870862], [2.92941, 5.47393, 17.761685], [5.630208, 2.63993, 1.965373], [5.653255, 2.63993, 9.856196], [5.676302, 2.63993, 17.747019], [2.807731, 0.19407, 5.910784], [2.830778, 0.19407, 13.801607], [0.060839, 3.02807, 5.92545], [0.083886, 3.02807, 13.816273], [0.106933, 3.02807, 21.707096], [1.219204, 1.674286, 23.294853], [1.219204, 1.674286, 31.296718], [1.219204, 1.674286, 39.298583], [4.077862, 1.186805, 23.995863], [4.077862, 1.186805, 31.997728], [4.077862, 1.186805, 39.999593], [4.014483, 1.186805, 0.295633], [1.716896, 4.481195, 23.404596], [1.716896, 4.481195, 31.406461], [1.716896, 4.481195, 39.408326], [4.575554, 3.993714, 24.105607], [4.575554, 3.993714, 32.107472], [4.575554, 3.993714, 40.109337], [4.512175, 3.993714, 0.405377], [0.483487, 0.241048, 25.700696], [0.483487, 0.241048, 33.702561], [0.483487, 0.241048, 41.704426], [2.368046, 2.879713, 25.700696], [2.368046, 2.879713, 33.702561], [2.368046, 2.879713, 41.704426], [1.219204, 1.674286, 28.106539], [1.219204, 1.674286, 36.108404], [1.219204, 1.674286, 44.110269], [4.077862, 1.186805, 27.405529], [4.077862, 1.186805, 35.407394], [4.077862, 1.186805, 43.409259], [1.716896, 4.481195, 27.996795], [1.716896, 4.481195, 35.99866], [1.716896, 4.481195, 44.000525], [4.575554, 3.993714, 27.295785], [4.575554, 3.993714, 35.29765], [4.575554, 3.993714, 43.299515], [5.311271, 5.426952, 21.699763], [5.311271, 5.426952, 29.701628], [5.311271, 5.426952, 37.703493], [5.311271, 5.426952, 45.705358], [3.426712, 2.788287, 29.701628], [3.426712, 2.788287, 37.703493], [3.426712, 2.788287, 45.705358], [0.063379, 0.0, 23.70023], [0.063379, 0.0, 31.702095], [0.063379, 0.0, 39.70396], [2.897379, 2.834, 23.70023], [2.897379, 2.834, 31.702095], [2.897379, 2.834, 39.70396], [2.834, 2.834, 0.0], [0.063379, 0.0, 27.701162], [0.063379, 0.0, 35.703027], [0.063379, 0.0, 43.704892], [2.897379, 2.834, 27.701162], [2.897379, 2.834, 35.703027], [2.897379, 2.834, 43.704892], [2.933044, 5.465524, 25.700696], [2.933044, 5.465524, 33.702561], [2.933044, 5.465524, 41.704426], [5.683971, 2.604978, 25.700696], [5.683971, 2.604978, 33.702561], [5.683971, 2.604978, 41.704426], [2.861714, 0.202476, 21.699763], [2.861714, 0.202476, 29.701628], [2.861714, 0.202476, 37.703493], [2.861714, 0.202476, 45.705358], [0.110787, 3.063022, 29.701628], [0.110787, 3.063022, 37.703493], [0.110787, 3.063022, 45.705358]]}, "structure_after_relaxing_A": {"symbols": ["O", "O", "O", "O", "O", "O", "O", "O", "O", "O", "O", "O", "O", "O", "O", "O", "O", "O", "O", "O", "O", "O", "O", "O", "O", "O", "O", "O", "O", "O", "O", "O", "O", "Ga", "Ga", "Ga", "Sc", "Sc", "Sc", "Sc", "Sc", "Ga", "Ga", "Ga", "La", "La", "La", "La", "La", "La", "La", "La", "La", "La", "La", "O", "O", "O", "O", "O", "O", "O", "O", "O", "O", "O", "O", "O", "O", "O", "O", "O", "O", "O", "O", "O", "O", "O", "O", "O", "O", "O", "O", "O", "O", "O", "O", "O", "O", "O", "O", "O", "O", "O", "Sn", "Sn", "Sn", "Sn", "Sn", "Sn", "Sn", "Sn", "Sn", "Sn", "Sn", "Sn", "Sn", "Sr", "Sr", "Sr", "Ca", "Ca", "Ca", "Sr", "Sr", "Sr", "Sr", "Ca", "Ca", "Ca"], "cell": [[5.668, 0.0, 0.0], [0.0, 5.668, 0.0], [0.063379, 0.0, 47.705825]], "positions": [[1.192882, 1.677344, 47.358323], [1.203554, 1.597008, 7.535943], [1.218928, 1.602921, 15.419249], [4.110605, 1.184551, 8.243784], [4.125332, 1.179298, 16.128295], [1.65504, 4.479024, 47.462713], [1.603489, 4.483449, 7.537862], [1.628434, 4.491062, 15.426629], [4.51054, 4.070992, 8.245703], [4.534075, 4.07308, 16.131909], [0.430874, 0.134217, 1.887779], [0.508687, 0.114594, 9.811572], [0.520228, 0.117244, 17.689962], [2.367535, 2.904565, 1.990321], [2.382931, 2.948594, 9.915486], [2.415343, 2.932137, 17.778725], [1.271045, 1.646344, 4.281274], [1.288129, 1.649449, 12.189195], [1.304516, 1.643459, 20.02308], [4.021308, 1.242371, 3.597447], [4.049078, 1.236992, 11.481355], [4.098076, 1.287668, 19.384956], [1.663972, 4.424112, 4.256382], [1.688064, 4.431008, 12.191115], [1.632268, 4.353322, 20.000957], [4.412697, 4.021532, 3.583958], [4.449013, 4.018551, 11.483274], [4.427783, 4.042254, 19.387223], [5.209457, 5.549633, 5.959617], [5.228454, 5.553406, 13.860897], [3.32825, 2.723724, 5.865407], [3.354211, 2.719406, 13.756983], [3.372467, 2.77391, 21.709415], [0.01974, 0.017182, -0.066529], [0.023047, 0.0, 7.890823], [0.041425, 0.004915, 15.775928], [2.857047, 2.834, 7.890823], [2.880744, 2.837207, 15.777053], [-0.001161, 0.004296, 3.924049], [0.034571, 0.0, 11.836235], [0.064894, -0.00327, 19.705158], [2.85504, 2.829418, 3.947915], [2.868571, 2.834, 11.836235], [2.867659, 2.832984, 19.703919], [2.856814, 5.484417, 1.975134], [2.906363, 5.47393, 9.870862], [2.923741, 5.487937, 17.764185], [5.616198, 2.652693, 1.926785], [5.653255, 2.63993, 9.856196], [5.681149, 2.656567, 17.745391], [2.805666, 0.189187, 5.904259], [2.830778, 0.19407, 13.801607], [0.060946, 3.025828, 5.918171], [0.083886, 3.02807, 13.816273], [0.110448, 3.003882, 21.599073], [1.250759, 1.642514, 23.328549], [1.219204, 1.674286, 31.296718], [1.219763, 1.672364, 39.300632], [4.114859, 1.204191, 24.056391], [4.077862, 1.186805, 31.997728], [4.07442, 1.184025, 40.003777], [4.055877, 1.222736, 0.353636], [1.708266, 4.451078, 23.377969], [1.716896, 4.481195, 31.406461], [1.716543, 4.480945, 39.408809], [4.591695, 3.971676, 24.123669], [4.575554, 3.993714, 32.107472], [4.576692, 3.991144, 40.117242], [4.40993, 4.109463, 0.390111], [0.504686, 0.222364, 25.721493], [0.483487, 0.241048, 33.702561], [0.480601, 0.238713, 41.72624], [2.359914, 2.889163, 25.711318], [2.368046, 2.879713, 33.702561], [2.366537, 2.885155, 41.710638], [1.217024, 1.671915, 28.110895], [1.219204, 1.674286, 36.108404], [1.222821, 1.686004, 44.129672], [4.08465, 1.187357, 27.403933], [4.077862, 1.186805, 35.407394], [4.078527, 1.189618, 43.415302], [1.71621, 4.474998, 28.015843], [1.716896, 4.481195, 35.99866], [1.721347, 4.481638, 44.031095], [4.571503, 3.993781, 27.303344], [4.575554, 3.993714, 35.29765], [4.578383, 3.997723, 43.328503], [5.32874, 5.511238, 21.755313], [5.306537, 5.424065, 29.706481], [5.311271, 5.426952, 37.703493], [5.326921, 5.456008, 45.756175], [3.430453, 2.781758, 29.703952], [3.426712, 2.788287, 37.703493], [3.44008, 2.778177, 45.702651], [0.06634, -0.016497, 23.735955], [0.063379, 0.0, 31.702095], [0.064238, -0.000202, 39.717202], [2.912943, 2.818854, 23.717327], [2.897379, 2.834, 31.702095], [2.896706, 2.834225, 39.708912], [2.808271, 2.840917, -0.051968], [0.065481, -0.007891, 27.715011], [0.063379, 0.0, 35.703027], [0.063707, 0.010686, 43.74885], [2.896103, 2.830716, 27.709117], [2.897379, 2.834, 35.703027], [2.897447, 2.831731, 43.70787], [2.939611, 5.45846, 25.710669], [2.933044, 5.465524, 33.702561], [2.934055, 5.466876, 41.720654], [5.67873, 2.58475, 25.738422], [5.683971, 2.604978, 33.702561], [5.680863, 2.605331, 41.727677], [2.860731, 0.169827, 21.59365], [2.862964, 0.202351, 29.711064], [2.861714, 0.202476, 37.703493], [2.871299, 0.177678, 45.752481], [0.111886, 3.061183, 29.714185], [0.110787, 3.063022, 37.703493], [0.118252, 3.100725, 45.718836]]}}, "run_times": ["r²SCAN relaxation of a strained layer in the DFT code, 4 runs (20 atoms): 31 to 102 s each on 16 vCPUs (AMD EPYC, Intel Xeon).", "r²SCAN bands and permittivity of a strained layer in the DFT code, 2 runs (20 atoms): 132 to 258 s each on 16 vCPUs (AMD EPYC, Intel Xeon).", "r²SCAN, HSE06, dielectric-dependent hybrid and spin–orbit levels of a strained layer in the DFT code, 2 runs (20 atoms): 109 to 220 s each on 16 vCPUs (AMD EPYC).", "r²SCAN relaxation of the superlattice (120 atoms): 174 s on 16 vCPUs (AMD EPYC)."]}